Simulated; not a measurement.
{"formula": "CoGaF5", "space_group": "C2/c", "property": "relaxed structure and formation energy", "method": {"name": "r²SCAN+U (U = 2.3 eV on Co)", "program": "dft", "known_error": "On oxides and halides with a U in our tests, it missed measured formation enthalpies by 0.03 eV per atom and volumes by 1% on average. Its competing phases and elements may have used any of our builds. Put on one zero, their energies agreed within 0.13 meV per atom in nine of ten, but about one magnetic run in fifty ended in another state."}, "notes": ["A learned potential took the relaxation's first steps, and DFT finished it. No distortion of lower symmetry was looked for, except any that an order of spins or orbitals brings, so the crystal may be unstable against one.", "The hull is built from a list of measured and predicted phases of these elements, in the same method. Most of those were relaxed by a learned potential and then loosely by DFT, which in a few left the potential's cell as it was.", "The energies of the metals with a U, and of O₂, F₂ and Cl₂, each have a shift that is fitted to measured formation enthalpies.", "In our tests on fluorides of Cr and Co, the method favoured the metal's higher valence by about 0.2 eV per metal atom, which bears on the energy above the hull.", "A label such as F1 counts that element's sites, in the structure's order.", "The formation energy is relative to Co's fitted energy, α-Ga and F₂'s fitted energy.", "Our list of phases has no other structure of this formula, so none was compared.", "In our tests on five chlorides and bromides, the gap in r²SCAN with a U was up to 1.5 eV too narrow. We have tested no fluoride, whose gap may be several eV too narrow.", "r²SCAN+U can choose the wrong magnetic order, or give one to a crystal that really has none."], "caution": "Some of these results are doubtful; see the notes after them.", "values": {"formation_energy_eV_per_atom": -2.624, "energy_above_hull_meV_per_atom": 57, "band_gap_eV": 4.13, "gap_is_direct": false, "least_direct_gap_eV": 4.19, "density_g_per_cm3": 4.39, "volume_Å3_per_atom": 12.07, "magnetic_order": "antiferromagnetic", "kind_of_order_is_decided_in_this_method": true, "net_moment_μB_per_formula_unit": 0.0, "dimensions_of_bonding": 3, "is_polar": false, "nearest_neighbours_Å": {"Ga–F": 1.85, "Co–F": 1.96}, "neighbours": {"Co": "7 F at 1.96 to 2.45 Å [distorted CoF₇ pentagonal bipyramid]", "Ga": "6 F (2 at 1.85, 2 at 1.88 and 2 at 1.93 Å) [GaF₆ octahedron, angles 83 to 97°]", "F1": "2 Ga at 1.93 Å (143° apart) and 1 Co at 2.26 Å", "F2": "1 Ga at 1.88 Å and 2 Co at 2.05 and 2.45 Å", "F3": "1 Ga at 1.85 Å and 1 Co at 1.96 Å (Ga–F–Co 166°)"}, "shortest_distances_of_other_pairs_Å": {"Co–Ga": 3.4, "Ga–Ga": 3.66, "Co–Co": 3.68}, "lowest_mixture_of_other_formulas": [{"formula": "GaF3", "space_group": "R-3c", "share_of_atoms": 0.571, "formation_energy_eV_per_atom": -2.918, "structure_is_from": "the Materials Project"}, {"formula": "CoF2", "space_group": "P4_2/mnm", "share_of_atoms": 0.429, "formation_energy_eV_per_atom": -2.363, "structure_is_from": "the Materials Project"}], "energy_above_that_mixture_meV_per_atom": 57}, "structure": {"cell": {"a": 8.36, "b": 6.108, "c": 7.324, "beta": 115.33}, "sites": [["Co", "4e", 0, 0.4692, 0.25], ["Ga", "4a", 0, 0, 0], ["F", "4e", 0, 0.0989, 0.25], ["F", "8f", 0.034, 0.2984, 0.9654], ["F", "8f", 0.2413, 0.0507, 0.6317]], "relaxed_in": "r²SCAN+U (U = 2.3 eV on Co)", "before_relaxation": {"source": "a calculated one from the Alexandria database", "space_group": "C2/c", "cell": {"a": 8.497, "b": 6.223, "c": 7.465, "beta": 115.84}, "sites": [["Co", "4e", 0, 0.4757, 0.25], ["Ga", "4a", 0, 0, 0], ["F", "4e", 0, 0.0993, 0.25], ["F", "8f", 0.0285, 0.2981, 0.9636], ["F", "8f", 0.2433, 0.044, 0.6319]]}}, "notes_on_the_results": {"notes": ["In a separate calculation of its elastic constants at 0 K, a strain lowered the structure's energy, so it came out mechanically unstable. These values are for it undistorted.", "Through its 7 F, Co shares edges with 2 Co and 2 Ga, and corners with 4 Ga. Through its 6 F, Ga shares edges with 2 Co, and corners with 4 Co and 2 Ga (Ga–F–Ga 143°).", "Occupations of the d shells' natural orbitals, out of 1 for each spin, with U = 2.3 eV on Co: Co, majority 1.00 × 4, 0.99 and minority 1.00 × 2, 0.09, 0.05, 0.03.", "The electrons with a U may settle in several states, and this is the lowest that a search found in this cell.", "The band gap is indirect, from the zone-boundary point k = (1, 0, 0) to Γ. The least direct gap lies at Γ. Here k is in the reciprocal axes of the conventional cell."]}, "run_times": {"relaxation_and_ground_state": ["The learned potential PET-OMat, first guess at the structure, which DFT may not use (14 atoms): 8 s on 4 vCPUs (Intel Xeon).", "r²SCAN+U single point, 12 runs (14 atoms): from 10 s (60 k-points, light settings) to 23 s (60 k-points, spin-polarised, light settings) on 4 vCPUs (AMD EPYC), summing to 3.5 min.", "r²SCAN+U single point, 10 runs (spin-polarised): from 10 s (28 atoms, 30 k-points, light settings) to 31 s (14 atoms, 245 k-points) on 16 vCPUs (AMD EPYC), summing to 2.2 min.", "r²SCAN+U search for the lowest filling of the orbitals, 2 runs (14 atoms, 16 k-points, spin-polarised, light settings): 15 s to 1.7 min each on 4 vCPUs (AMD EPYC).", "r²SCAN+U relaxation (14 atoms, 60 k-points, spin-polarised, 7 steps): 15 s on 16 vCPUs (AMD EPYC).", "r²SCAN+U single point with band energies, 2 runs (14 atoms, 245 k-points, spin-polarised): 19 s (bands at 10 k-points) and 30 s (bands at 114 k-points) on 16 vCPUs (AMD EPYC).", "Together these used 75 vCPU-minutes."]}}